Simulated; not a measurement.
{"formula": "TaS2", "space_group": "P6_3/mmc", "property": "band gap and magnetic moments under pressure", "method": {"name": "r²SCAN+rVV10, from cells of slightly less and more volume with the shape and atoms relaxed, at 0 K", "program": "dft", "known_error": "In our tests of r²SCAN on nine mostly stiff crystals without moments, the gap's dE/d ln V was on average 1.0 eV from the measured one and its dE/dP 7 meV per GPa, though a soft crystal's error per GPa can be many times that, and those tests say nothing of a magnet's slopes."}, "notes": ["Its molecules, chains or layers are only weakly bound to one another, so the modulus, and any slope per GPa, is rough.", "The remaining notes are on the crystal's structure and ground state.", "The ground state's two gaps alone don't show whether spin–orbit coupling has inverted the bands.", "The magnetic orders were compared without spin–orbit coupling, which is strong on Ta, and can change which is lowest.", "r²SCAN+rVV10 can choose the wrong magnetic order, or give one to a crystal that really has none."], "caution": "Some of these results are doubtful; see the notes after them.", "structure": {"cell": {"a": 3.324, "c": 12.227}, "sites": [["Ta", "2b", 0, 0, 0.25], ["S", "4f", "1/3", "2/3", 0.1226]], "relaxed_in": "r²SCAN+rVV10", "starting_structure": "a measured one from the Crystallography Open Database"}, "values": {"gap_slope_with_pressure_meV_per_GPa": -16.9, "gap_slope_with_log_volume_eV": 0.62, "least_direct_gap_slope_with_log_volume_eV": 0.23, "log_moment_slope_with_log_volume": 0.68, "hydrostatic_bulk_modulus_GPa": 36.5}, "ground_state": {"method": "r²SCAN+rVV10", "program": "dft", "energy_above_hull_meV_per_atom": 0, "band_gap_eV": 0.13, "band_gap_with_spin_orbit_eV": 0.05, "magnetic_order": "antiferromagnetic"}, "notes_on_the_results": {"notes": ["With 1% less and more volume (steps of 0.01 in ln V), and the shape and atoms relaxed, in the same magnetic order, the pressure changes by +0.37 and −0.36 GPa, which is a bulk modulus of 36.5 GPa. Each 1% of volume changes a by 0.11% and c by 0.79%.", "The r²SCAN+rVV10 gap changes by −7 meV when squeezed and by +6 meV when stretched, so dE/d ln V is 0.62 eV and dE/dP is −16.9 meV per GPa.", "The least direct gap changes by −2 meV when squeezed and by +2 meV when stretched, so its dE/d ln V is 0.23 eV and its dE/dP is −6.3 meV per GPa.", "The integral of the spin density's size, which is 0.21 μB per atom, changes by −0.71% when squeezed and by +0.66% when stretched, so d ln m/d ln V is 0.68.", "A slope of under 1 eV in the volume is within the method's error, so even its sign is unsure.", "Spin–orbit coupling more than halves the gap in r²SCAN+rVV10, so these values, which leave it out, may be far off.", "The remaining notes are on the crystal's structure and ground state.", "In its magnetic order, a distortion shifts atoms by up to 0.01 Å, which is averaged out in the structure that is given.", "Calculated moments can open a gap as narrow as this crystal's in one that is really a metal, as r²SCAN's do in TaSe₂, though a real gap may also be wider."]}, "run_times": {"this_property": ["r²SCAN+rVV10 relaxation in a fixed cell, 6 runs (24 atoms, 108 k-points, spin-polarised): from 28 s (1 step) to 4.2 min (7 steps) on 16 vCPUs, summing to 9.4 min.", "r²SCAN+rVV10 single point with band energies, 3 runs (24 atoms, 108 k-points, spin-polarised): from 33 s to 91 s (both of those: bands at 64 k-points) on 16 vCPUs, summing to 2.7 min.", "Together these used 3.2 vCPU-hours."]}}